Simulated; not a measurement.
{"formula": "Sr2Pd2Ge", "space_group": "C2/c", "property": "orbital make-up of the electronic states", "method": {"name": "r²SCAN, with Löwdin's projections of the states", "program": "our DFT code", "known_error": "In our tests on 61 crystals, our DFT code and VASP agreed within 0.05 eV on a centre and 1 point on a share nine times in ten, but another choice of orbitals often changes a share by 10 to 60% of itself, and typically moves a centre by 0.1 eV, or by 0.3 for an early metal's d and 0.7 for a metal's p."}, "notes": ["Our DFT code projects the states on free atoms' orbitals, made orthogonal by Löwdin's method, and our own script averages over energy, so counts and shares are approximate.", "A shell's centre is the mean energy of the middle 80% of its filled states, over all its element's atoms, and its marks are the means around their 10% and 90% points. Its count includes its share of the bonds, so a formally empty shell has one too.", "Energies are from the Fermi level, and states are counted down to −12 eV, or −17 for Ge 4s and Ge 4p. A shell may have gaps between its marks, so its centre is a mean and needn't be a level. Weight in a distant band can pull a mark far out, and the centre too.", "Densities of states are of both spins, and are converged to about 5%, except beside narrow peaks and in dips. Those at the Fermi level are averaged over about 0.1 eV, so beside a steep edge they take in its tail.", "The rest of the states lies in shells that aren't named, such as most elements' outer s, or in no orbital, as between the atoms. Most metals' empty p shells aren't projected on, so their neighbours' counts and shares take in part of that weight.", "The empty d shell of Sr is projected on for the shares, and not for the counts.", "The d shell of Sr is wide enough to take in part of the neighbours' states, so its weight at the Fermi level can be too high."], "caution": "The crystal's structure or ground state is in some doubt; see the notes after the results.", "structure": {"cell": {"a": 9.998, "b": 5.892, "c": 8.265, "beta": 102.19}, "sites": [["Sr", "8f", 0.152, 0.1302, 0.1517], ["Pd", "8f", 0.123, 0.3724, 0.5014], ["Ge", "4e", 0, 0.613, 0.25]], "relaxed_in": "r²SCAN", "starting_structure": "a calculated one from the Alexandria database"}, "values": {"filled_shells": {"Pd 4d": {"electrons_per_atom": 9.5, "centre_eV": -3.14, "lower_mark_eV": -4.2, "upper_mark_eV": -2.1}, "Ge 4s": {"electrons_per_atom": 1.6, "centre_eV": -8.47, "lower_mark_eV": -9.3, "upper_mark_eV": -2.5}, "Ge 4p": {"electrons_per_atom": 3.4, "centre_eV": -2.6, "lower_mark_eV": -4.6, "upper_mark_eV": -0.4}}, "states_at_the_fermi_level_per_eV_per_atom": 0.59, "mean_states_per_eV_per_atom_in_ranges_from_the_fermi_level": {"−1.5 to 0 eV": 0.43, "−0.3 to 0 eV": 0.52, "0 to 0.3 eV": 0.54, "0 to 1.5 eV": 0.49}, "shares_at_the_fermi_level_percent": {"Sr 4d": 32, "Ge 4p": 31, "Pd 4d": 20, "Ge 4s": 1, "the rest": 16}, "states_at_the_fermi_level_per_eV_per_atom_of_its_element": {"Sr 4d": 0.46, "Pd 4d": 0.29, "Ge 4s": 0.035, "Ge 4p": 0.92}}, "ground_state": {"method": "r²SCAN", "program": "our DFT code", "energy_above_hull_meV_per_atom": 45, "magnetic_order": "none"}, "notes_on_the_results": {"notes": ["Within 1.5 eV of the Fermi level the density of states, per eV and atom and averaged over about 0.1 eV, is highest (0.67) at +1.10 eV. Within 1.5 eV of the Fermi level it is lowest (0.20) at −0.55 eV.", "The remaining notes are on the crystal's structure and ground state.", "The crystal lies 45 meV per atom above another structure of this formula, one built by analogy with a form of Ca₂Pd₂Ge, in space group Fdd2."]}, "run_times": {"this_property": ["Our DFT code, r²SCAN single point with density of states, 2 runs (10 atoms, 245 k-points, 1,352-point k-mesh for the density of states): 47 to 66 s each on 16 vCPUs (AMD EPYC).", "Of these, the runs added for the analysis of the shells (methods run: r²SCAN) used 18 vCPU-minutes.", "Of these, the runs added for the analysis of the Fermi level (methods run: r²SCAN) used 13 vCPU-minutes.", "A calculation may also rest on runs that weren't added for it."]}}